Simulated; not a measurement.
{"formula": "Zr5GaSb3", "space_group": "P6_3/mcm", "property": "plasma frequency and Fermi velocity", "method": {"name": "r²SCAN", "program": "The DFT code and BoltzTraP2 26.3.1", "known_error": "In our tests on 28 metals, its plasma frequencies missed the measured ones by 13% in the median and were mostly too high, most of all in the magnets Fe and FeSn, at 1.7 and 2.6 times the measured."}, "notes": ["BoltzTraP2 interpolated the bands from 60 irreducible k-points. The sums over the Fermi surface are at 300 K, without spin–orbit coupling. The plasma frequency is Drude's, unscreened. All electrons are taken to have one mean free path λ, which isn't calculated. Correlations that make electrons heavier are left out."], "values": {"plasma_frequency_eV": 2.09, "rms_fermi_velocity_1e5_m_per_s": 3.23, "resistivity_times_mean_free_path_1e-16_ohm_m2": 40.5, "lowest_plasma_frequency_eV": 2.07, "highest_plasma_frequency_eV": 2.1, "resistivity_times_mean_free_path_along_best_axis_1e-16_ohm_m2": 40.2, "resistivity_times_mean_free_path_along_worst_axis_1e-16_ohm_m2": 40.9}, "structure": {"cell": {"a": 8.665, "c": 5.848}, "sites": [["Zr", "4d", "1/3", "2/3", 0], ["Zr", "6g", 0.2667, 0, 0.25], ["Ga", "2b", 0, 0, 0], ["Sb", "6g", 0.6102, 0, 0.25]], "relaxed_in": "r²SCAN", "starting_structure": "a calculated one from the Open Quantum Materials Database"}, "ground_state": {"method": "r²SCAN", "program": "dft", "energy_above_hull_meV_per_atom": 0, "magnetic_order": "none"}, "notes_on_the_results": {"notes": ["The plasma frequency is 2.10 eV in the ab plane and 2.07 along c, with a root mean square of 2.09. On their own k-mesh, these sums have 0.34 states per eV and atom at the Fermi level.", "The resistivity times λ is 40.2 × 10⁻¹⁶ Ω m² in the ab plane and 40.9 along c, with a harmonic mean of 40.5."]}, "run_times": {"this_property": ["r²SCAN single point with band energies, 3 runs (18 atoms, 175 k-points): from 12 s (bands at 30 k-points) to 40 s (bands at 320 k-points) on 16 vCPUs (AMD EPYC), summing to 67 s.", "BoltzTraP2, band interpolation and Boltzmann transport, 2 runs (18 atoms): 2 s (7 bands, 30 irreducible k-points) and 2 s (6 bands, 60 irreducible k-points) on 4 vCPUs (AMD EPYC).", "Together these used 18 vCPU-minutes."]}}